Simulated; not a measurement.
{"formula": "C2H8Cl2N4O2Zn", "space_group": "P-1", "property": "refractive index and optical absorption", "method": {"name": "r²SCAN+rVV10 by independent particles, moved to HSE06's gap, without excitons, local fields, phonons or spin–orbit coupling", "program": "dft", "known_error": "In our tests on three crystals of molecules or rare-gas atoms the refractive index was 6 to 9% too high, partly because their relaxed cells are denser than the measured ones."}, "notes": ["The onsets rest on HSE06's gap, which is too narrow in such crystals, and leave out excitons, which lower a real edge and so take back much of that error, or reverse it. In our two tests, that gap lay 0.3 and 0.4 eV above the measured edge of absorption.", "The remaining notes are on the crystal's structure and ground state.", "In a crystal of molecules, the gap in r²SCAN+rVV10 was typically 35 to 45% narrower than by G₀W₀ in our tests."], "values": {"refractive_index_at_long_wavelengths": 1.63, "electronic_permittivity": 2.65, "refractive_index_at_589_nm": 1.64, "refractive_index_at_589_nm_by_polarisation": {"at 29° from c": 1.61, "at 28° from b": 1.64, "at 37° from a": 1.68}, "birefringence_at_long_wavelengths": 0.067, "birefringence_at_589_nm": 0.069, "abbe_number": 51, "onset_of_direct_absorption_at_1_per_μm_eV": 6.77, "onset_above_band_gap_eV": 0.32, "onset_of_direct_absorption_at_10_per_μm_eV": 7.1, "direct_absorption_at_589_nm_per_μm": 0, "efficiency_of_an_ideal_solar_cell_0.5_μm_thick_by_direct_absorption_percent": 0.0}, "structure": {"cell": {"a": 6.121, "b": 6.697, "c": 11.218, "alpha": 88.82, "beta": 77.74, "gamma": 67.78}, "sites": [["Zn", "2i", 0.0223, 0.1561, 0.257], ["C", "2i", 0.3108, 0.3045, 0.0673], ["C", "2i", 0.4351, 0.482, 0.654], ["O", "2i", 0.1009, 0.3548, 0.1369], ["O", "2i", 0.3239, 0.6802, 0.6902], ["N", "2i", 0.3248, 0.3415, 0.6676], ["N", "2i", 0.3332, 0.3765, 0.9558], ["N", "2i", 0.3301, 0.5885, 0.3992], ["N", "2i", 0.4903, 0.8225, 0.8957], ["H", "2i", 0.1559, 0.3841, 0.7198], ["H", "2i", 0.1823, 0.4572, 0.9237], ["H", "2i", 0.2315, 0.7451, 0.4277], ["H", "2i", 0.2542, 0.4775, 0.4156], ["H", "2i", 0.3251, 0.8539, 0.9505], ["H", "2i", 0.4207, 0.1834, 0.6409], ["H", "2i", 0.5016, 0.1678, 0.1951], ["H", "2i", 0.4992, 0.3317, 0.8996], ["Cl", "2i", 0.0686, 0.8564, 0.1561], ["Cl", "2i", 0.2078, 0.133, 0.4114]], "relaxed_in": "r²SCAN+rVV10", "starting_structure": "a calculated one from the Materials Project"}, "ground_state": {"method": "r²SCAN+rVV10", "program": "dft", "energy_above_hull_meV_per_atom": 25, "magnetic_order": "none"}, "notes_on_the_results": {"notes": ["Every transition is moved up by 1.10 eV, which makes the least direct gap 6.55 eV, as in HSE06. The band gap in HSE06 is 6.45 eV, and without phonons nothing is absorbed between the two.", "The transition across r²SCAN+rVV10's least direct gap, at Γ, is forbidden or nearly so: its Kane energy 2|p|²/m is under 0.01 eV. The first transition at that point whose mean Kane energy is 1 eV or more lies 0.36 eV higher.", "Some polarisation reaches 1 per μm at 6.73 eV, and at 6.89 eV all of them do, a spread of 0.16 eV. The first polarisation lies at 38° from a and the last at 50° from b, 80° apart.", "Up to 14 eV, the mean ε₂, smoothed by 0.1 eV, has peaks of 3.3 at 8.0 eV and 2.8 at 10.9 eV."]}, "run_times": {"this_property": ["HSE06 single point with band energies (38 atoms, 18 k-points, bands at 7 k-points): 30 s on 16 vCPUs (AMD EPYC).", "r²SCAN+rVV10 single point with independent-particle optics (38 atoms, 48 k-points, 171 bands, k·p interpolation between the k-points): 38 s on 16 vCPUs (AMD EPYC).", "r²SCAN+rVV10 single point with independent-particle optics (38 atoms, 48 k-points, 1 k-point for the optics, 65 empty bands): 26 s on 16 vCPUs (AMD EPYC).", "Together these used 25 vCPU-minutes."]}}